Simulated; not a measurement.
{"formula": "YScRu4", "space_group": "F-43m", "property": "Bader charges", "method": {"name": "r²SCAN, with Bader's analysis of the density", "program": "our DFT code", "known_error": "In our tests on over 100 crystals, our DFT code's and VASP's mean charges of an element differed by 0.01 e in the median, and by about 0.3 e at most, in perchlorates, where our DFT code's match a calculation with all the electrons."}, "notes": ["A Bader charge is not an oxidation state: in a salt it's usually smaller, and in an alloy it also counts how the atoms share the space.", "Our own script averages the atoms' charges, and gives any maximum of the density on a bond between two like atoms of a non-metal or metalloid to those atoms.", "Electrons between the atoms, as in an electride, count as an atom's unless the density has a maximum there."], "caution": "The crystal's structure or ground state is in some doubt; see the notes after the results.", "values": {"mean_charges_e": {"Y": 1.63, "Sc": 1.58, "Ru": -0.8}, "mean_basin_volumes_Å3": {"Y": 14.0, "Sc": 11.1, "Ru": 19.1}}, "structure": {"cell": {"a": 7.407}, "sites": [["Y", "4a", 0, 0, 0], ["Sc", "4c", 0.25, 0.25, 0.25], ["Ru", "16e", 0.6246, 0.6246, 0.6246]], "relaxed_in": "r²SCAN", "starting_structure": "a calculated one from the Alexandria database"}, "ground_state": {"method": "r²SCAN", "program": "our DFT code", "energy_above_hull_meV_per_atom": 48, "magnetic_order": "ferromagnetic", "kind_of_order_is_decided_in_this_method": false}, "notes_on_the_results": {"notes": ["The remaining notes are on the crystal's structure and ground state.", "The magnetic order is undecided, since the lowest states are too close to rank with confidence. DFT often gives a metal weak moments that the real one lacks, so this one's may not be real."]}, "run_times": {"this_property": ["Our DFT code, r²SCAN single point with Bader charges (6 atoms, 1,024 k-points, spin-polarised): 45 s on 4 vCPUs (AMD EPYC)."]}}